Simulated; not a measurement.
{"formula": "SrZn5", "space_group": "P6/mmm", "property": "surface energy and work function", "of": {"face": "(1 0 -1 1)", "terminations": ["half a plane of Zn, with Zn at 0.52 Å and Zn at 1.05 Å beneath it as cut", "half a plane of Zn, with SrZn2 at 1.05 Å beneath it as cut"]}, "method": {"name": "r²SCAN on a slab", "program": "dft", "known_error": "In our r²SCAN tests, work functions were 0.2 eV too low on average and up to 0.7 (37 faces of 16 crystals), and five elements' mean surface energies within 21% of measurement; compounds' are untested."}, "notes": ["The surface stress is rough: in our test on one face of a metal, it went from 0.8 to 1.9 N/m with the mesh and the thickness.", "The cut leaves half of one plane on each side, and a face that ends in a whole plane can have very different values.", "The cut breaks 27.4 Zn–Zn (2.63 to 3.16 Å) and 24.5 Sr–Zn (3.16 to 3.45 Å) bonds per nm², for the two new faces together.", "The slab's two sides differ, so its energy and stress are their means, and any pair of numbers is in the order of the terminations.", "The slab is bare and stoichiometric. A learned potential (PET-OMat) chose its cut and starting positions, from which r²SCAN relaxed it, with its middle held. A reconstruction may have been missed, and no other thickness was tried.", "The remaining notes are on the crystal's structure and ground state.", "A real form can lie above another if it is made at high pressure or temperature. DFT can also misrank two forms, as r²SCAN puts rutile above anatase, and hcp Co above bcc."], "structure": {"cell": {"a": 5.476, "c": 4.2}, "sites": [["Sr", "1a", 0, 0, 0], ["Zn", "2c", "1/3", "2/3", 0], ["Zn", "3g", 0.5, 0, 0.5]], "relaxed_in": "r²SCAN", "starting_structure": "a calculated one from the Materials Project", "slab": {"atoms": 60, "thickness_A": 15.7, "surface_cell": {"a": 6.9, "b": 10.37, "gamma": 75.7}}}, "values": {"mean_surface_energy_J_per_m2": 1.01, "work_function_eV": [4.12, 3.24], "mean_tensile_surface_stress_averaged_over_directions_N_per_m": 0.9, "outer_atoms_move_out_from_slab_middle_A": [{"Zn": -0.22}, {"Zn": -0.29}]}, "ground_state": {"method": "r²SCAN", "program": "dft", "energy_above_hull_meV_per_atom": 27, "magnetic_order": "none"}, "notes_on_the_results": {"notes": ["Another cut of this face gives 1.04 J/m², as the mean of its two sides.", "Another cut of this face gives 1.03 J/m².", "The remaining notes are on the crystal's structure and ground state.", "The crystal lies 27 meV per atom above another structure of this formula, a measured one (COD 2310336) in space group Pnma."]}, "run_times": {"this_property": ["The learned potential PET-OMat, first guess at the structure, which DFT may not use (6 atoms): 9 s on 4 vCPUs (AMD EPYC).", "The learned potential PET-OMat, screening and relaxations of candidate slabs, 3 runs (at most 112 atoms): from 36 s (1 face) to 3.0 min (12 faces) on 16 vCPUs, summing to 4.5 min.", "r²SCAN relaxation in a fixed cell, 6 runs (cell with vacuum): from 15 s (24 atoms, 49 k-points, 4 steps) to 3.4 min (60 atoms, 24 k-points, 8 steps) on 16 vCPUs (AMD EPYC), summing to 9.0 min.", "r²SCAN single point, 8 runs: from 18 s (24 atoms, 100 k-points, cell with vacuum) to 3.4 min (60 atoms, 48 k-points, cell with vacuum) on 16 vCPUs (AMD EPYC), summing to 10 min.", "r²SCAN single point, 3 runs (6 atoms): from 18 s (1,600 k-points) to 41 s (1,820 k-points) on 4 vCPUs (AMD EPYC), summing to 96 s.", "Together these used 6.5 vCPU-hours.", "These runs were for 6 cuts of its faces together."]}}